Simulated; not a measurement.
{"formula": "Y4MgCr3O12", "space_group": "P-1", "property": "relaxed structure and formation energy", "method": {"name": "r²SCAN+U (U = 1 eV on Cr)", "program": "dft", "known_error": "On oxides and halides with a U in our tests, it missed measured formation enthalpies by 0.03 eV per atom and volumes by 1% on average. Its competing phases and elements may have used any of our builds. Put on one zero, their energies agreed within 0.13 meV per atom in nine of ten, but about one magnetic run in fifty ended in another state."}, "notes": ["A learned potential took the relaxation's first steps, and DFT finished it. No distortion of lower symmetry was looked for, except any that an order of spins or orbitals brings, so the crystal may be unstable against one.", "The hull is built from a list of measured and predicted phases of these elements, in the same method. Most of those were relaxed by a learned potential and then loosely by DFT, which in a few left the potential's cell as it was.", "The energies of the metals with a U, and of O₂, F₂ and Cl₂, each have a shift that is fitted to measured formation enthalpies.", "A label such as Y1 counts that element's sites, in the structure's order.", "The formation energy is relative to hcp Y (ferromagnetic in r²SCAN, unlike the real metal; the moments lower that metal by about 40 meV per Y atom), hcp Mg, Cr's fitted energy and O₂'s fitted energy.", "Our list of phases has no other structure of this formula, so none was compared.", "In our tests on oxides, the gap in r²SCAN with a U missed measured ones by 0.5 eV on average, and was about as often too wide as too narrow.", "r²SCAN+U can choose the wrong magnetic order, or give one to a crystal that really has none."], "caution": "Some of these results are doubtful; see the notes after them.", "values": {"formation_energy_eV_per_atom": -3.232, "energy_above_hull_meV_per_atom": 5, "band_gap_eV": 0.23, "gap_is_direct": false, "least_direct_gap_eV": 0.33, "density_g_per_cm3": 5.51, "volume_Å3_per_atom": 10.97, "magnetic_order": "ferrimagnetic", "kind_of_order_is_decided_in_this_method": true, "net_moment_μB_per_formula_unit": 2.0, "dimensions_of_bonding": 3, "is_polar": false, "nearest_neighbours_Å": {"Cr–O": 1.89, "Mg–O": 2.0, "Y–O": 2.21}, "neighbours": {"Y1 and Y2": "8 O at 2.21 to 2.66 Å [1 more O at 3.14 to 3.15 Å]", "Mg": "6 O (2 at 2.00, 2 at 2.07 and 2 at 2.09 Å) [MgO₆ octahedron]", "Cr1 and Cr3": "6 O at 1.96 to 2.01 Å [CrO₆ octahedron]", "Cr2": "6 O (2 at 1.89, 2 at 1.91 and 2 at 1.98 Å) [CrO₆ octahedron]", "O1": "1 Cr at 1.96 Å, 1 Mg at 2.00 Å and 2 Y at 2.21 and 2.26 Å", "O2 and O4": "2 Cr at 1.99 to 2.01 Å (146° apart) and 3 Y at 2.27 to 2.65 Å", "O3 and O5": "1 Cr at 1.89 to 1.91 Å, 1 Mg at 2.07 to 2.09 Å and 3 Y at 2.28 to 2.66 Å", "O6": "2 Cr at 1.98 and 1.99 Å (145° apart) and 2 Y at 2.23 and 2.29 Å"}, "shortest_distances_of_other_pairs_Å": {"Y–Cr": 3.03, "Y–Mg": 3.05, "Y–Y": 3.68, "Mg–Cr": 3.79, "Cr–Cr": 3.79}, "lowest_mixture_of_other_formulas": [{"formula": "YCrO3", "space_group": "Pnma", "share_of_atoms": 0.583, "formation_energy_eV_per_atom": -3.226, "structure_is_from": "the Materials Project"}, {"formula": "Y5Cr2O12", "space_group": "C2", "share_of_atoms": 0.317, "formation_energy_eV_per_atom": -3.315, "structure_is_by_analogy": true}, {"formula": "MgO", "space_group": "Fm-3m", "share_of_atoms": 0.1, "formation_energy_eV_per_atom": -3.047, "structure_is_from": "the Materials Project"}], "energy_above_that_mixture_meV_per_atom": 5}, "structure": {"cell": {"a": 5.24, "b": 5.526, "c": 7.577, "alpha": 90.12, "beta": 90.12, "gamma": 90.16}, "sites": [["Y", "2i", 0.0182, 0.43, 0.749], ["Y", "2i", 0.4871, 0.9353, 0.7478], ["Mg", "1a", 0, 0, 0], ["Cr", "1b", 0, 0, 0.5], ["Cr", "1e", 0.5, 0.5, 0], ["Cr", "1h", 0.5, 0.5, 0.5], ["O", "2i", 0.1045, 0.9627, 0.253], ["O", "2i", 0.1939, 0.6968, 0.5553], ["O", "2i", 0.2066, 0.6843, 0.9479], ["O", "2i", 0.3083, 0.1983, 0.5537], ["O", "2i", 0.3197, 0.209, 0.9453], ["O", "2i", 0.3925, 0.4625, 0.2487]], "relaxed_in": "r²SCAN+U (U = 1 eV on Cr)", "before_relaxation": {"source": "a guess, made by putting other elements into another crystal's structure, and relaxing or resizing it with learned potentials", "space_group": "P-1", "cell": {"a": 5.23, "b": 5.526, "c": 7.576, "alpha": 90.21, "beta": 90.17, "gamma": 90.11}, "sites": [["Y", "2i", 0.0193, 0.4289, 0.7478], ["Y", "2i", 0.4872, 0.9341, 0.7475], ["Mg", "1a", 0, 0, 0], ["Cr", "1b", 0, 0, 0.5], ["Cr", "1e", 0.5, 0.5, 0], ["Cr", "1h", 0.5, 0.5, 0.5], ["O", "2i", 0.1035, 0.963, 0.2535], ["O", "2i", 0.1929, 0.6957, 0.5552], ["O", "2i", 0.2074, 0.6849, 0.9474], ["O", "2i", 0.3101, 0.1971, 0.5535], ["O", "2i", 0.3192, 0.2096, 0.9455], ["O", "2i", 0.3912, 0.4625, 0.249]]}}, "notes_on_the_results": {"notes": ["Through its 8 O, Y1 shares faces with 1 Mg and 1 Cr, edges with 4 Y and 4 Cr, and corners with 6 Y, 1 Mg and 1 Cr. Through its 8 O, Y2 shares faces with 2 Cr, edges with 4 Y, 2 Mg and 2 Cr, and corners with 6 Y and 2 Cr. Through its 6 O, Mg shares faces with 2 Y, edges with 4 Y, and corners with 2 Y and 6 Cr. Through its 6 O, Cr1 shares faces with 2 Y, edges with 4 Y, and corners with 2 Y, 2 Mg and 4 Cr (Cr–O–Cr 146°). Through its 6 O, Cr2 shares faces with 2 Y, edges with 4 Y, and corners with 2 Y, 4 Mg and 2 Cr (Cr–O–Cr 145°). Through its 6 O, Cr3 shares faces with 2 Y, edges with 4 Y, and corners with 2 Y and 6 Cr (Cr–O–Cr 145 to 146°).", "The relaxed crystal is itself among the listed phases, one built by analogy with a form of La₄MgCr₃O₁₂.", "Occupations of the d shells' natural orbitals, out of 1 for each spin, with U = 1 eV on Cr: Cr1, majority 0.98 × 3, 0.31, 0.29 and minority 0.25, 0.24, 0.11, 0.10, 0.09; Cr2, majority 0.98 × 2, 0.44, 0.35, 0.33 and minority 0.35, 0.31, 0.20, 0.15, 0.14; Cr3, majority 0.98 × 3, 0.30 × 2 and minority 0.25, 0.24, 0.11, 0.10, 0.09.", "The electrons with a U may settle in several states, and this is the lowest that a search found in this cell.", "The band gap is indirect, from the zone-boundary point k = (0.5, −0.5, 0) to the zone-boundary point k = (0, 0, 0.5). Both edges of the gap belong to the majority spin. The least direct gap within one spin lies at a point near k = (0.09, 0, 0.23). Here k is in the reciprocal axes of the conventional cell."]}, "run_times": {"relaxation_and_ground_state": ["The learned potential PET-OMat, first guess at the structure, which DFT may not use (20 atoms): 13 s on 4 vCPUs (AMD EPYC).", "r²SCAN+U single point, 37 runs: from 13 s (20 atoms, 48 k-points, spin-polarised) to 5.1 min (40 atoms, 200 k-points, spin-polarised) on 16 vCPUs (AMD EPYC), summing to 32 min.", "r²SCAN+U single point, 5 runs (20 atoms, 24 k-points, spin-polarised, light settings): 16 to 27 s each on 4 vCPUs (AMD EPYC), summing to 1.9 min.", "r²SCAN+U search for the lowest filling of the orbitals, 2 runs (20 atoms, 12 k-points, spin-polarised, light settings): 19 s to 3.3 min each on 4 vCPUs (AMD EPYC).", "r²SCAN+U relaxation, 4 runs (spin-polarised): from 36 s (20 atoms, 180 k-points, 2 steps) to 2.4 min (40 atoms, 48 k-points, 6 steps) on 16 vCPUs (AMD EPYC), summing to 4.6 min.", "r²SCAN+U single point with band energies, 3 runs (20 atoms, 400 k-points, spin-polarised): from 58 s (bands at 59 k-points) to 73 s (bands at 294 k-points) on 16 vCPUs (AMD EPYC), summing to 3.2 min.", "Together these used 11 vCPU-hours."]}}